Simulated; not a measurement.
{"formula": "V6NiSi", "space_group": "Pm-3", "property": "magnetic ground state among collinear orders", "method": {"name": "r²SCAN", "program": "dft", "known_error": "On metals of V to Ni other than oxides and halides in our tests, it told rightly whether a magnet has a net moment or is an antiferromagnet in 82 of 96, made strong magnets' net moments 14% too large on average, and gave moments to 13 of 22 that have no magnetic order. Its competing phases and elements may have used one too. Put on one zero, their energies agreed within 0.13 meV per atom in nine of ten, but about one magnetic run in fifty ended in another state."}, "notes": ["The moments are spins alone, and a site's is that within a sphere whose radius is about 0.4 of its atom's shortest bond.", "The polarisation is averaged over about 0.1 eV.", "Moments that are too large can reverse the polarisation's sign, as they do in iron.", "In our tests r²SCAN made most magnetic metals' net moments too large, a few by over half. A weak moment can be several times too large, and even a large one may not be real."], "caution": "Some of these results are doubtful; see the notes after them.", "structure": {"cell": {"a": 4.66}, "sites": [["V", "6f", 0.2481, 0, 0.5], ["Ni", "1a", 0, 0, 0], ["Si", "1b", 0.5, 0.5, 0.5]], "relaxed_in": "r²SCAN", "starting_structure": "a calculated one from the Open Quantum Materials Database"}, "values": {"magnetic_order": "ferromagnetic", "kind_of_order_is_decided_in_this_method": true, "net_moment_μB_per_formula_unit": 2.8, "magnetisation_T": 0.32, "site_moments_μB": {"V": 0.3, "Ni": 0.37}, "spin_polarisation_at_fermi_level_percent": 38, "list_of_orders": [{"order": "parallel spins", "energy_meV_per_magnetic_atom": 0}, {"order": "spins opposed in all of the V–V pairs at 2.35 Å (0.2 μB on V and no moment on Ni)", "energy_meV_per_magnetic_atom": 11.5}, {"order": "no moments", "energy_meV_per_magnetic_atom": 12.2}]}, "ground_state": {"method": "r²SCAN", "program": "dft", "energy_above_hull_meV_per_atom": 26}, "notes_on_the_results": {"notes": ["By their coarse meshes of k-points, the list's energies can be several meV off.", "DFT often gives a metal weak moments that the real one lacks, so this one's may not be real.", "This is the lowest state found from eight collinear starts. The list's distances and energies, per V or Ni atom, are from rougher runs with fewer k-points, on the structure relaxed from parallel spins. With the full k-points, and relaxed only where that promised a gain, the best other state lies 12.2 meV per V or Ni atom higher."]}}